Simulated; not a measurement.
{"formula": "LaYCo4B4", "space_group": "P4/mmm", "property": "relaxed structure and formation energy", "method": {"name": "r²SCAN", "program": "dft", "known_error": "On alloys and other crystals with few anions or none in our tests, it missed measured formation enthalpies by 0.05 eV per atom and volumes by 1.5% on average. Its competing phases and elements may have used any of our builds. Put on one zero, their energies agreed within 0.13 meV per atom in nine of ten, but about one magnetic run in fifty ended in another state."}, "notes": ["A learned potential took the relaxation's first steps, and DFT finished it. No distortion of lower symmetry was looked for, except any that an order of spins or orbitals brings, so the crystal may be unstable against one.", "The hull is built from a list of measured and predicted phases of these elements, in the same method. Most of those were relaxed by a learned potential and then loosely by DFT, which in a few left the potential's cell as it was.", "In our tests the cohesive energies of 22 transition metals missed by 0.4 eV per atom on average, and a compound carries its elements' errors in proportion.", "The states at the Fermi level are averaged over about 0.1 eV.", "A label such as B1 counts that element's sites, in the structure's order.", "Our list of phases has no other structure of this formula, so none was compared.", "r²SCAN puts the magnetic metals Cr, Fe and Co too low in energy beside many of their compounds, so one that has been made can seem unstable, most of all where that element is among its competing phases. In our tests, the formation energies of CoSb, Co₂P, Zr₂Co, HfCo₂, FeGe, FeSi and Cr₃Si lay about 0.1 to 0.2 eV per atom above measured ones, but those of Pt's alloys with Cr or Fe (CrPt₃, FePt, FePt₃ and Fe₃Pt) lay about as far below."], "values": {"formation_energy_eV_per_atom": -0.481, "energy_above_hull_meV_per_atom": 1, "cohesive_energy_eV_per_atom": 5.65, "band_gap_eV": 0.0, "states_at_fermi_level_per_eV_per_atom": 0.39, "unenhanced_sommerfeld_coefficient_mJ_per_K2_per_mol_of_atoms": 0.92, "density_g_per_cm3": 6.75, "volume_Å3_per_atom": 12.46, "magnetic_order": "none", "dimensions_of_bonding": 3, "is_polar": false, "nearest_neighbours_Å": {"Co–B": 1.97, "Y–B": 2.91, "La–B": 3.06}, "neighbours": {"La": "8 B at 3.06 Å, 8 Co at 3.15 Å and 4 La at 3.55 Å [LaB₈ cube; 2 more B at 3.47 Å]", "Y": "10 B (8 at 2.91 and 2 at 3.19 Å), 8 Co at 2.94 Å and 4 Y at 3.55 Å", "Co": "4 B (2 at 1.97 and 2 at 1.98 Å), 4 Co at 2.51 Å, 2 Y at 2.94 Å and 2 La at 3.15 Å", "B1": "4 Co at 1.98 Å and 4 Y at 2.91 Å", "B2": "4 Co at 1.97 Å and 4 La at 3.06 Å"}, "lowest_mixture_of_other_formulas": [{"formula": "LaCo2B2", "space_group": "I4/mmm", "share_of_atoms": 0.5, "formation_energy_eV_per_atom": -0.437, "structure_is_from": "the Materials Project"}, {"formula": "YCo2B2", "space_group": "I4/mmm", "share_of_atoms": 0.5, "formation_energy_eV_per_atom": -0.526, "structure_is_from": "the Materials Project"}], "energy_above_that_mixture_meV_per_atom": 1}, "structure": {"cell": {"a": 3.555, "c": 9.864}, "sites": [["La", "1a", 0, 0, 0], ["Y", "1d", 0.5, 0.5, 0.5], ["Co", "4i", 0, 0.5, 0.2632], ["B", "2g", 0, 0, 0.3519], ["B", "2h", 0.5, 0.5, 0.1766]], "relaxed_in": "r²SCAN", "before_relaxation": {"source": "a guess, made by putting other elements into another crystal's structure, and relaxing or resizing it with learned potentials", "space_group": "P4/mmm", "cell": {"a": 3.565, "c": 9.788}, "sites": [["La", "1a", 0, 0, 0], ["Y", "1d", 0.5, 0.5, 0.5], ["Co", "4i", 0, 0.5, 0.2622], ["B", "2g", 0, 0, 0.3511], ["B", "2h", 0.5, 0.5, 0.1755]]}}, "notes_on_the_results": {"notes": ["The formation energy is relative to double hcp La, hcp Y (ferromagnetic in r²SCAN, unlike the real metal; the moments lower that metal by about 40 meV per Y atom), ferromagnetic fcc Co (lower in r²SCAN than its usual form) and α-rhombohedral B.", "The relaxed crystal is itself among the listed phases, one built by analogy with a form of GdYCo₄B₄.", "No lower state came from starting with parallel or opposed spins."]}, "run_times": {"relaxation_and_ground_state": ["The learned potential PET-OMat, first guess at the structure, which DFT may not use (10 atoms): 14 s on 4 vCPUs (AMD EPYC).", "r²SCAN single point, 10 runs: from 7 s (10 atoms, 256 k-points, light settings) to 25 s (20 atoms, 128 k-points, spin-polarised, light settings) on 4 vCPUs (AMD EPYC), summing to 2.4 min.", "r²SCAN single point (20 atoms, 128 k-points, spin-polarised, light settings): 15 s on 16 vCPUs (AMD EPYC).", "r²SCAN relaxation (10 atoms, 324 k-points, 5 steps): 19 s on 4 vCPUs (AMD EPYC).", "r²SCAN single point with band energies (10 atoms, 384 k-points, bands at 186 k-points): 10 s on 16 vCPUs (AMD EPYC).", "Together these used 19 vCPU-minutes."]}}